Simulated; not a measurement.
{"formula": "LaMg4Pd", "space_group": "Pmma", "property": "Bader charges", "method": {"name": "r²SCAN, with Bader's analysis of the density", "program": "our DFT code", "known_error": "In our tests on over 100 crystals, our DFT code's and VASP's mean charges of an element differed by 0.01 e in the median, and by about 0.3 e at most, in perchlorates, where our DFT code's match a calculation with all the electrons."}, "notes": ["Sites are numbered by element in the order of the structure's list, and are given only where an element's atoms differ by 0.05 e or more.", "A Bader charge is not an oxidation state: in a salt it's usually smaller, and in an alloy it also counts how the atoms share the space.", "Our own script averages the atoms' charges, and gives any maximum of the density on a bond between two like atoms of a non-metal or metalloid to those atoms.", "Electrons between the atoms, as in an electride, count as an atom's unless the density has a maximum there."], "structure": {"cell": {"a": 8.763, "b": 4.301, "c": 7.567}, "sites": [["La", "2e", 0.25, 0, 0.4032], ["Mg", "2a", 0, 0, 0], ["Mg", "2f", 0.25, 0.5, 0.0416], ["Mg", "4j", 0.0613, 0.5, 0.7033], ["Pd", "2e", 0.25, 0, 0.797]], "relaxed_in": "r²SCAN", "starting_structure": "a calculated one from the Alexandria database"}, "values": {"mean_charges_e": {"La": 1.05, "Mg": 0.73, "Pd": -3.99}, "charges_of_unlike_sites_e": {"Mg1": 1.2, "Mg2": 0.37, "Mg3": 0.68}, "mean_basin_volumes_Å3": {"La": 29.8, "Mg": 15.4, "Pd": 51.1}}, "ground_state": {"method": "r²SCAN", "program": "our DFT code", "energy_above_hull_meV_per_atom": 14, "magnetic_order": "none"}, "run_times": {"this_property": ["Our DFT code, r²SCAN single point with Bader charges (12 atoms, 320 k-points): 12 s on 16 vCPUs (AMD EPYC)."]}}